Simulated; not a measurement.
{"formula": "CsHgIrF6", "space_group": "P312", "property": "effective masses", "method": {"name": "r²SCAN without spin–orbit coupling or phonons, as the bare bands' conductivity masses, averaged over each edge's carriers at 300 K", "program": "The DFT code and BoltzTraP2 26.3.1", "known_error": "We have no test on bands as narrow as its holes', whose masses depend strongly on the functional, and whose real carriers often hop as small polarons, while in our tests the electrons' masses of 12 semiconductors were 8% off HSE06's."}, "notes": ["A carrier's mass is the harmonic mean over directions.", "The distance to the next band is the least at one k-point, among the states within 0.1 eV of the edge.", "A density-of-states mass gives the effective density of states at 300 K, and can lie under the conductivity mass where a band isn't parabolic.", "Spin–orbit coupling on its heavy atoms can change the masses markedly.", "Values are capped at 50 mₑ. A heavier mass is only rough, and the interpolation's noise can make it far too light.", "The remaining notes are on the crystal's structure and ground state.", "In our tests on compounds of Rh, Ir, Pd, Pt or Au with oxygen or a halogen, the gap in r²SCAN was typically 30 to 50% narrower than HSE06's, which may itself be too wide.", "With spin–orbit coupling a gap in r²SCAN is usually too narrow, so it needn't be nearer the real one than the gap without."], "values": {"electron_mass_mₑ": 1.3, "electron_masses_by_direction_mₑ": {"in the ab plane": 1.2, "along c": 1.5}, "electron_density_of_states_mass_mₑ": 1.2, "effective_density_of_conduction_states_at_300_K_per_cm3": 3.5e+19, "conduction_bottom_at": "Γ", "distance_to_the_next_conduction_band_eV": 2.15, "hole_mass_mₑ": "over 50", "hole_masses_by_direction_mₑ": {"in the ab plane": 36, "along c": "over 50"}, "hole_density_of_states_mass_mₑ": 42, "effective_density_of_valence_states_at_300_K_per_cm3": 6.9e+21, "valence_top_at": "L", "distance_to_the_next_valence_band_eV": 0.0}, "structure": {"cell": {"a": 5.979, "c": 6.121}, "sites": [["Cs", "1a", 0, 0, 0], ["Hg", "1d", "1/3", "2/3", 0.5], ["Ir", "1f", "2/3", "1/3", 0.5], ["F", "6l", 0.3884, 0.0452, 0.6718]], "relaxed_in": "r²SCAN", "starting_structure": "a calculated one from the Alexandria database"}, "ground_state": {"method": "r²SCAN", "program": "dft", "energy_above_hull_meV_per_atom": 55, "magnetic_order": "none"}, "notes_on_the_results": {"notes": ["Holes, whose edge lies at L: 36.1 mₑ in the ab plane and 240 along c, with a harmonic mean of 50. Their density-of-states mass, with all bands and valleys, is 42.2 mₑ. At the edge's own wavevector, the next band lies 0.04 eV lower. Among the states within 0.1 eV of the edge, that vertical distance falls to zero."]}, "run_times": {"this_property": ["r²SCAN single point with band energies, 3 runs (9 atoms, 4×4×4 k-mesh): from 9 s (bands at 6 k-points) to 25 s (bands at 69 k-points) on 4 vCPUs (Intel Xeon), summing to 54 s.", "r²SCAN single point with band energies, 2 runs (9 atoms, 4×4×4 k-mesh, bands at 320 k-points): 13 to 26 s each on 16 vCPUs (Intel Xeon).", "BoltzTraP2, band interpolation and Boltzmann transport (9 atoms, 4 bands, 79 irreducible k-points): 4 s on 4 vCPUs (AMD EPYC).", "Together these used 14 vCPU-minutes."]}}